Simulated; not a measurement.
{"material": "Zr₂Si on H-terminated diamond(001)", "family": "contacts to diamond", "design": {"semiconductor": "diamond", "face": "(001)", "contact": "Zr2Si", "termination": "H"}, "name": "Zr₂Si on H-terminated diamond(001)", "semiconductor": "diamond", "semiconductor_face": "(001)", "contact": "Zr2Si", "contact_structure": "relaxed from COD 2310931", "contact_space_group": "I4/mcm", "spin": "none, so any magnetic order is left out", "terminating_element": "H", "segregated_element": null, "method": "Periodic cells of alternating semiconductor and contact, each with two interfaces and its own orientation of the contact, which takes the strain. The learned potential PET-MAD chose each cell's endings and arrangement. Our DFT code then relaxed all but the semiconductor's middle in r²SCAN (PAW, 480 eV). A barrier joins r²SCAN's Fermi level to the bulk's HSE06 band edges through the electrostatic potential in that middle, with spin–orbit coupling in the valence edge. It and the interface energy are means of the cell's two interfaces. The interface energy is against the bulk semiconductor and the strained contact, whose strain energy is the learned potential's, at the chemical potentials given, which are in the middle of any range that is left free, and against the pure element for any added atoms. That with no reservoir has each cell at the potentials that favour it least, of those that the two crystals allow. A relaxation has settled once its forces are under 0.12 eV/Å and the next step promises under 0.03 eV, or once they are under 0.35 eV/Å and two steps have gained under 0.03 eV.", "check_against_measurements": {"summary": "This method failed its comparison with measurements on such contacts. Against published hole barriers of 38 contacts on bare or terminated diamond, it was 0.62 eV off (root mean square), and 0.31 eV too high on average. The difference between two contacts or terminations was 0.66 eV off, which ties with the 0.67 eV of predicting none. Compounds and interface energies are unchecked. That comparison came before terminated faces were made to keep their order, and a rerun of most of those cases was no better. The calculated gap is 5.30 eV, against a measured 5.47 (as quoted by Baumann and Nemanich, Journal of Applied Physics 83, 2072, 1998). So these values are this method's, and aren't known to be a real contact's.", "properties": {}}, "notes": ["every interface is clean and at 0 K; the search lets the outer 3 to 4 Å of each crystal mix, which for a reactive metal can take up most or all of the contact, as that may be only 11 Å thick", "the search is short and can miss the lowest arrangement, and the barriers have no image lowering or band bending", "the k-mesh is shifted to leave out the zone's centre, so states at a band's very edge aren't sampled; a negative barrier means that the Fermi level lies in the band, and its size is rough", "VASP supplied the band edges' small steps from the k-mesh to the true extrema, and the spin–orbit shift", "each face has one terminating atom for each of its outer atoms, and the search favoured arrangements that keep that layer on it under the contact"], "electron_barrier_eV": 4.0, "hole_barrier_eV": 1.3, "hse06_band_gap_eV": 5.3, "interface_energy_J_per_m2": 2.34, "interface_energy_with_no_reservoir_J_per_m2": 2.34, "values_are": "means over the cells", "cells_without_a_result": 0, "barrier_standard_error_eV": 0.1, "barrier_standard_error_is": "from the 0.14 eV by which such a contact's cells usually scatter", "chemical_potentials_against_the_elements_eV": {"C": 0.0, "Zr": -0.63, "Si": -1.25}, "cells": [{"contact_face": "(310)", "contact_strains_percent": [-3.9, -4.9], "area_angstrom2": 50.7, "formula": "C160H16Si12Zr24", "electron_barrier_eV": 4.05, "hole_barrier_eV": 1.25, "interface_energy_J_per_m2": 2.48, "k_mesh": [6, 4, 1], "largest_force_eV_per_angstrom": 0.167, "relaxation_settled": true, "thickest_mixed_layer_angstrom": 0.0, "contact_atoms": 36, "contact_atoms_over_3.6_angstrom_from_the_semiconductors": 36, "structure_from_the_learned_potential": {"lattice_angstrom": [[-5.035, 0.0, 0.0], [-2.518, -10.071, 0.0], [2.561, 0.962, 35.323]], "species": ["Zr", "Zr", "Si", "Si", "Zr", "Zr", "Zr", "Zr", "Si", "Si", "Zr", "Zr", "H", "H", "H", "H", "H", "H", "H", "H", "C", "C", "C", "C", "C", "C", "C", "C", "C", "C", "C", "C", "C", "C", "C", "C", "C", "C", "C", "C", "C", "C", "C", "C", "C", "C", "C", "C", "C", "C", "C", "C", "C", "C", "C", "C", "C", "C", "C", "C", "C", "C", "C", "C", "C", "C", "C", "C", "C", "C", "C", "C", "C", "C", "C", "C", "C", "C", "C", "C", "C", "C", "C", "C", "C", "C", "C", "C", "C", "C", "C", "C", "C", "C", "C", "C", "C", "C", "C", "C", "C", "C", "C", "C", "C", "C", "C", "C", "C", "C", "C", "C", "C", "C", "C", "C", "C", "C", "C", "C", "C", "C", "C", "C", "C", "C", "C", "C", "C", "C", "C", "C", "C", "C", "C", "C", "C", "C", "C", "C", "C", "C", "C", "C", "C", "C", "C", "C", "C", "C", "C", "C", "C", "C", "C", "C", "C", "C", "C", "C", "C", "C", "C", "C", "C", "C", "C", "C", "C", "C", "C", "C", "C", "C", "C", "C", "C", "C", "C", "C", "H", "H", "H", "H", "H", "H", "H", "H", "Zr", "Zr", "Si", "Si", "Zr", "Zr", "Zr", "Zr", "Si", "Si", "Zr", "Zr", "Zr", "Zr", "Si", "Si", "Zr", "Zr", "Zr", "Zr", "Si", "Si", "Zr", "Zr"], "cartesian_positions_angstrom": [[-1.291, -1.349, -14.356], [-1.289, -4.716, -14.201], [-2.553, -7.158, -13.981], [-5.061, -7.157, -13.98], [-6.324, -9.56, -13.665], [-3.808, -2.842, -13.549], [-3.807, -5.435, -12.216], [-3.805, -8.711, -12.075], [-2.536, -1.068, -11.832], [-5.077, -1.068, -11.833], [-6.324, -6.818, -11.572], [-1.293, -3.416, -11.514], [-3.779, -5.012, -8.95], [-6.288, -7.575, -8.946], [-6.299, -5.031, -8.938], [-3.78, 0.018, -8.945], [-3.776, -2.535, -8.949], [-1.256, 0.019, -8.941], [-3.77, -7.57, -8.937], [-1.253, -2.498, -8.927], [-6.297, -9.624, -7.941], [-3.777, -2.966, -7.943], [-3.779, -4.578, -7.942], [-1.26, -2.969, -7.928], [-3.777, -9.618, -7.937], [-6.287, -8.012, -7.928], [-3.772, -8.006, -7.932], [-1.264, -4.584, -7.926], [-2.523, -2.61, -7.126], [-2.512, -7.647, -7.13], [-5.032, -2.612, -7.129], [-5.03, -7.645, -7.128], [-2.518, -9.977, -7.129], [-2.527, -4.941, -7.13], [-5.038, -9.976, -7.131], [-5.035, -4.941, -7.131], [-2.521, -1.255, -6.315], [-5.036, -1.259, -6.315], [-5.036, -6.295, -6.315], [-2.517, -6.293, -6.317], [-2.52, -3.776, -6.138], [-5.04, -3.776, -6.14], [-2.516, -8.814, -6.142], [-5.035, -8.812, -6.143], [-3.776, -6.294, -5.389], [-6.295, -6.295, -5.388], [-1.261, -1.259, -5.39], [-3.777, -1.263, -5.388], [-3.781, -3.778, -5.293], [-1.261, -3.78, -5.288], [-3.776, -8.812, -5.292], [-6.293, -8.814, -5.292], [-3.776, -5.045, -4.45], [-6.294, -5.048, -4.448], [-1.258, -2.508, -4.452], [-3.778, -2.511, -4.45], [-1.259, -0.011, -4.45], [-3.775, -7.543, -4.449], [-6.295, -7.545, -4.45], [-3.777, -0.013, -4.45], [-5.036, -10.071, -3.561], [-5.036, -7.553, -3.561], [-5.036, -5.036, -3.561], [-2.518, -10.071, -3.561], [-2.518, -7.553, -3.561], [-2.518, -5.036, -3.561], [-2.518, -2.518, -3.561], [-5.036, -2.518, -3.561], [-5.036, -8.812, -2.67], [-5.036, -6.294, -2.67], [-5.036, -3.777, -2.67], [-2.518, -8.812, -2.67], [-2.518, -6.294, -2.67], [-2.518, -3.777, -2.67], [-2.518, -1.259, -2.67], [-5.036, -1.259, -2.67], [-1.259, -1.259, -1.78], [-3.777, -8.812, -1.78], [-3.777, -6.294, -1.78], [-3.777, -1.259, -1.78], [-6.294, -8.812, -1.78], [-6.294, -6.294, -1.78], [-1.259, -3.777, -1.78], [-3.777, -3.777, -1.78], [-3.777, -10.071, -0.89], [-3.777, -7.553, -0.89], [-3.777, -5.036, -0.89], [-3.777, 0.0, -0.89], [-6.294, -7.553, -0.89], [-6.294, -5.036, -0.89], [-1.259, -2.518, -0.89], [-3.777, -2.518, -0.89], [-5.036, -2.518, 0.0], [-2.518, -10.071, 0.0], [-2.518, -7.553, 0.0], [-2.518, -2.518, 0.0], [-5.036, -10.071, 0.0], [-5.036, -7.553, 0.0], [-5.036, -5.036, 0.0], [-2.518, -5.036, 0.0], [-5.036, -1.259, 0.89], [-2.518, -8.812, 0.89], [-2.518, -6.294, 0.89], [-2.518, -1.259, 0.89], [-5.036, -8.812, 0.89], [-5.036, -6.294, 0.89], [-5.036, -3.777, 0.89], [-2.518, -3.777, 0.89], [-3.777, -3.777, 1.78], [-3.777, -1.259, 1.78], [-6.294, -8.812, 1.78], [-1.259, -3.777, 1.78], [-1.259, -1.259, 1.78], [-3.777, -8.812, 1.78], [-3.777, -6.294, 1.78], [-6.294, -6.294, 1.78], [-3.777, -2.518, 2.67], [-6.294, -10.071, 2.67], [-6.294, -7.553, 2.67], [-1.259, -2.518, 2.67], [-3.777, -10.071, 2.67], [-3.777, -7.553, 2.67], [-3.777, -5.036, 2.67], [-1.259, -5.036, 2.67], [-2.518, -5.036, 3.561], [-2.518, -2.518, 3.561], [-5.036, -10.071, 3.561], [-5.036, -5.036, 3.561], [-5.036, -2.518, 3.561], [-2.518, -10.071, 3.561], [-2.518, -7.553, 3.561], [-5.036, -7.553, 3.561], [-5.039, -8.825, 4.449], [-5.042, -3.791, 4.45], [-5.037, -1.245, 4.45], [-2.523, -6.281, 4.449], [-2.519, -8.826, 4.45], [-5.04, -6.28, 4.45], [-2.526, -3.791, 4.45], [-2.521, -1.244, 4.45], [-6.296, -8.824, 5.337], [-3.779, -8.824, 5.336], [-6.3, -6.281, 5.335], [-3.781, -6.284, 5.339], [-3.778, -1.243, 5.337], [-1.266, -3.79, 5.337], [-3.785, -3.792, 5.34], [-1.261, -1.246, 5.338], [-3.78, -7.555, 6.18], [-1.27, -2.519, 6.176], [-6.296, -7.553, 6.176], [-3.783, -2.517, 6.178], [-3.782, -10.07, 6.278], [-1.268, -5.037, 6.278], [-3.782, 0.001, 6.279], [-3.787, -5.038, 6.282], [-2.526, -2.514, 7.03], [-5.043, -2.519, 7.024], [-2.518, -7.553, 7.026], [-5.041, -7.557, 7.029], [-2.523, -10.071, 7.204], [-2.523, 0.002, 7.204], [-2.526, -5.037, 7.205], [-5.046, -5.037, 7.207], [-5.044, -1.354, 8.01], [-5.049, -3.684, 8.015], [-2.527, -1.349, 8.017], [-2.53, -3.683, 8.014], [-2.523, -8.717, 8.014], [-2.516, -6.389, 8.018], [-5.042, -8.718, 8.021], [-5.046, -6.39, 8.016], [-3.791, -3.32, 8.819], [-1.271, -3.324, 8.821], [-1.266, -1.71, 8.825], [-3.788, -1.704, 8.827], [-3.782, -8.367, 8.824], [-3.782, -6.751, 8.81], [-6.302, -8.357, 8.826], [-6.298, -6.743, 8.832], [-3.784, -1.273, 9.829], [-1.268, -3.76, 9.826], [-3.785, -8.835, 9.823], [-1.27, -1.281, 9.83], [-3.794, -3.758, 9.837], [-6.293, -8.794, 9.828], [-3.778, -6.301, 9.82], [-6.303, -6.315, 9.842], [-3.771, -7.902, 12.414], [-3.768, -4.493, 12.474], [-5.039, -0.176, 12.731], [-2.498, -0.174, 12.733], [-1.249, -2.608, 12.97], [-6.286, -5.881, 13.128], [-6.284, -8.472, 14.452], [-3.765, -1.752, 14.566], [-2.501, -4.151, 14.882], [-5.029, -4.151, 14.882], [-3.766, -6.594, 15.101], [-3.767, -9.962, 15.257], [-1.248, -2.413, 16.669], [-6.282, -5.781, 16.75], [-2.506, -8.196, 17.008], [-5.022, -8.196, 17.009], [-3.765, -0.543, 17.31], [-3.764, -3.897, 17.412], [-3.765, -6.451, 18.813], [-3.764, -9.806, 18.912], [-2.505, -2.152, 19.215], [-5.021, -2.152, 19.214], [-1.247, -4.566, 19.472], [-6.282, -7.935, 19.556]]}, "structure_relaxed_in_r2scan": {"lattice_angstrom": [[-5.035, 0.0, 0.0], [-2.518, -10.071, 0.0], [2.554, 0.983, 35.354]], "species": ["Zr", "Zr", "Si", "Si", "Zr", "Zr", "Zr", "Zr", "Si", "Si", "Zr", "Zr", "H", "H", "H", "H", "H", "H", "H", "H", "C", "C", "C", "C", "C", "C", "C", "C", "C", "C", "C", "C", "C", "C", "C", "C", "C", "C", "C", "C", "C", "C", "C", "C", "C", "C", "C", "C", "C", "C", "C", "C", "C", "C", "C", "C", "C", "C", "C", "C", "C", "C", "C", "C", "C", "C", "C", "C", "C", "C", "C", "C", "C", "C", "C", "C", "C", "C", "C", "C", "C", "C", "C", "C", "C", "C", "C", "C", "C", "C", "C", "C", "C", "C", "C", "C", "C", "C", "C", "C", "C", "C", "C", "C", "C", "C", "C", "C", "C", "C", "C", "C", "C", "C", "C", "C", "C", "C", "C", "C", "C", "C", "C", "C", "C", "C", "C", "C", "C", "C", "C", "C", "C", "C", "C", "C", "C", "C", "C", "C", "C", "C", "C", "C", "C", "C", "C", "C", "C", "C", "C", "C", "C", "C", "C", "C", "C", "C", "C", "C", "C", "C", "C", "C", "C", "C", "C", "C", "C", "C", "C", "C", "C", "C", "C", "C", "C", "C", "C", "C", "H", "H", "H", "H", "H", "H", "H", "H", "Zr", "Zr", "Si", "Si", "Zr", "Zr", "Zr", "Zr", "Si", "Si", "Zr", "Zr", "Zr", "Zr", "Si", "Si", "Zr", "Zr", "Zr", "Zr", "Si", "Si", "Zr", "Zr"], "cartesian_positions_angstrom": [[-1.29, -1.374, -14.388], [-1.288, -4.745, -14.226], [-2.544, -7.18, -14.014], [-5.068, -7.178, -14.017], [-6.322, -9.575, -13.695], [-3.804, -2.855, -13.575], [-3.806, -5.48, -12.277], [-3.813, -8.715, -12.118], [-2.541, -1.077, -11.871], [-5.067, -1.073, -11.878], [-6.319, -6.892, -11.583], [-1.283, -3.456, -11.523], [-3.781, -5.015, -8.942], [-6.292, -7.578, -8.946], [-6.296, -5.024, -8.946], [-3.776, 0.018, -8.955], [-3.777, -2.532, -8.952], [-1.26, 0.009, -8.95], [-3.776, -7.573, -8.945], [-1.26, -2.502, -8.942], [-6.294, -9.631, -7.947], [-3.777, -2.961, -7.944], [-3.78, -4.584, -7.934], [-1.259, -2.962, -7.939], [-3.777, -9.629, -7.945], [-6.294, -8.01, -7.93], [-3.776, -8.008, -7.937], [-1.262, -4.587, -7.934], [-2.519, -2.606, -7.132], [-2.519, -7.644, -7.13], [-5.034, -2.606, -7.132], [-5.033, -7.644, -7.13], [-2.518, -9.98, -7.134], [-2.522, -4.946, -7.128], [-5.035, -9.982, -7.134], [-5.037, -4.946, -7.128], [-2.516, -1.258, -6.322], [-5.035, -1.257, -6.323], [-5.036, -6.295, -6.32], [-2.519, -6.296, -6.319], [-2.521, -3.774, -6.141], [-5.04, -3.774, -6.141], [-2.516, -8.815, -6.14], [-5.036, -8.816, -6.141], [-3.778, -6.294, -5.391], [-6.295, -6.296, -5.392], [-1.258, -1.26, -5.393], [-3.776, -1.259, -5.393], [-3.781, -3.778, -5.292], [-1.263, -3.775, -5.291], [-3.776, -8.813, -5.292], [-6.294, -8.812, -5.29], [-3.777, -5.045, -4.45], [-6.294, -5.044, -4.452], [-1.259, -2.508, -4.449], [-3.777, -2.509, -4.451], [-1.259, -0.01, -4.451], [-3.776, -7.546, -4.45], [-6.294, -7.545, -4.449], [-3.777, -0.009, -4.45], [-5.036, -10.071, -3.561], [-5.036, -7.553, -3.561], [-5.036, -5.036, -3.561], [-2.518, -10.071, -3.561], [-2.518, -7.553, -3.561], [-2.518, -5.036, -3.561], [-2.518, -2.518, -3.561], [-5.036, -2.518, -3.561], [-5.036, -8.812, -2.67], [-5.036, -6.294, -2.67], [-5.036, -3.777, -2.67], [-2.518, -8.812, -2.67], [-2.518, -6.294, -2.67], [-2.518, -3.777, -2.67], [-2.518, -1.259, -2.67], [-5.036, -1.259, -2.67], [-1.259, -1.259, -1.78], [-3.777, -8.812, -1.78], [-3.777, -6.294, -1.78], [-3.777, -1.259, -1.78], [-6.294, -8.812, -1.78], [-6.294, -6.294, -1.78], [-1.259, -3.777, -1.78], [-3.777, -3.777, -1.78], [-3.777, -10.071, -0.89], [-3.777, -7.553, -0.89], [-3.777, -5.036, -0.89], [-3.777, 0.0, -0.89], [-6.294, -7.553, -0.89], [-6.294, -5.036, -0.89], [-1.259, -2.518, -0.89], [-3.777, -2.518, -0.89], [-5.036, -2.518, 0.0], [-2.518, -10.071, 0.0], [-2.518, -7.553, 0.0], [-2.518, -2.518, 0.0], [-5.036, -10.071, 0.0], [-5.036, -7.553, 0.0], [-5.036, -5.036, 0.0], [-2.518, -5.036, 0.0], [-5.036, -1.259, 0.89], [-2.518, -8.812, 0.89], [-2.518, -6.294, 0.89], [-2.518, -1.259, 0.89], [-5.036, -8.812, 0.89], [-5.036, -6.294, 0.89], [-5.036, -3.777, 0.89], [-2.518, -3.777, 0.89], [-3.777, -3.777, 1.78], [-3.777, -1.259, 1.78], [-6.294, -8.812, 1.78], [-1.259, -3.777, 1.78], [-1.259, -1.259, 1.78], [-3.777, -8.812, 1.78], [-3.777, -6.294, 1.78], [-6.294, -6.294, 1.78], [-3.777, -2.518, 2.67], [-6.294, -10.071, 2.67], [-6.294, -7.553, 2.67], [-1.259, -2.518, 2.67], [-3.777, -10.071, 2.67], [-3.777, -7.553, 2.67], [-3.777, -5.036, 2.67], [-1.259, -5.036, 2.67], [-2.518, -5.036, 3.561], [-2.518, -2.518, 3.561], [-5.036, -10.071, 3.561], [-5.036, -5.036, 3.561], [-5.036, -2.518, 3.561], [-2.518, -10.071, 3.561], [-2.518, -7.553, 3.561], [-5.036, -7.553, 3.561], [-5.038, -8.826, 4.451], [-5.04, -3.79, 4.45], [-5.037, -1.245, 4.45], [-2.523, -6.28, 4.451], [-2.521, -8.826, 4.451], [-5.042, -6.281, 4.452], [-2.524, -3.79, 4.451], [-2.52, -1.245, 4.452], [-6.297, -8.827, 5.34], [-3.78, -8.824, 5.341], [-6.3, -6.282, 5.341], [-3.782, -6.282, 5.341], [-3.779, -1.244, 5.34], [-1.264, -3.79, 5.338], [-3.782, -3.79, 5.34], [-1.26, -1.244, 5.34], [-3.778, -7.553, 6.179], [-1.264, -2.518, 6.175], [-6.294, -7.554, 6.178], [-3.781, -2.517, 6.175], [-3.786, -10.07, 6.286], [-1.268, -5.036, 6.284], [-3.784, 0.0, 6.286], [-3.786, -5.036, 6.286], [-2.523, -2.516, 7.027], [-5.039, -2.518, 7.026], [-2.519, -7.552, 7.028], [-5.036, -7.556, 7.029], [-2.526, -10.071, 7.211], [-2.526, 0.0, 7.212], [-2.526, -5.037, 7.21], [-5.046, -5.037, 7.21], [-5.043, -1.349, 8.018], [-5.046, -3.689, 8.018], [-2.526, -1.348, 8.02], [-2.524, -3.689, 8.017], [-2.524, -8.722, 8.019], [-2.519, -6.383, 8.02], [-5.046, -8.724, 8.022], [-5.043, -6.385, 8.021], [-3.784, -3.326, 8.821], [-1.268, -3.328, 8.828], [-1.267, -1.706, 8.828], [-3.784, -1.705, 8.831], [-3.785, -8.362, 8.827], [-3.78, -6.738, 8.828], [-6.303, -8.365, 8.835], [-6.3, -6.743, 8.833], [-3.785, -1.285, 9.84], [-1.268, -3.76, 9.837], [-3.786, -8.822, 9.829], [-1.266, -1.274, 9.834], [-3.784, -3.758, 9.838], [-6.305, -8.79, 9.845], [-3.782, -6.303, 9.842], [-6.299, -6.312, 9.842], [-3.773, -7.875, 12.415], [-3.772, -4.439, 12.477], [-5.032, -0.184, 12.764], [-2.506, -0.187, 12.771], [-1.243, -2.616, 13.01], [-6.284, -5.851, 13.17], [-6.287, -8.477, 14.468], [-3.77, -1.756, 14.587], [-2.511, -4.151, 14.907], [-5.024, -4.153, 14.91], [-3.768, -6.587, 15.118], [-3.766, -9.958, 15.281], [-1.254, -2.425, 16.694], [-6.288, -5.776, 16.763], [-2.509, -8.195, 17.022], [-5.028, -8.196, 17.02], [-3.769, -0.543, 17.324], [-3.769, -3.895, 17.424], [-3.768, -6.455, 18.822], [-3.768, -9.806, 18.923], [-2.509, -2.154, 19.226], [-5.028, -2.154, 19.224], [-1.249, -4.573, 19.482], [-6.283, -7.925, 19.552]]}}, {"contact_face": "(101)", "contact_strains_percent": [-3.6, -6.5], "area_angstrom2": 50.7, "formula": "C160H16Si14Zr28", "electron_barrier_eV": 3.95, "hole_barrier_eV": 1.35, "interface_energy_J_per_m2": 2.2, "k_mesh": [6, 4, 1], "largest_force_eV_per_angstrom": 0.335, "relaxation_settled": true, "thickest_mixed_layer_angstrom": 0.0, "contact_atoms": 42, "contact_atoms_over_3.6_angstrom_from_the_semiconductors": 42, "structure_from_the_learned_potential": {"lattice_angstrom": [[-5.035, 0.0, 0.0], [-2.518, -10.071, 0.0], [-1.062, -0.192, 37.479]], "species": ["Zr", "Zr", "Si", "Si", "Zr", "Zr", "Zr", "Zr", "Si", "Si", "Zr", "Zr", "H", "H", "H", "H", "H", "H", "H", "H", "C", "C", "C", "C", "C", "C", "C", "C", "C", "C", "C", "C", "C", "C", "C", "C", "C", "C", "C", "C", "C", "C", "C", "C", "C", "C", "C", "C", "C", "C", "C", "C", "C", "C", "C", "C", "C", "C", "C", "C", "C", "C", "C", "C", "C", "C", "C", "C", "C", "C", "C", "C", "C", "C", "C", "C", "C", "C", "C", "C", "C", "C", "C", "C", "C", "C", "C", "C", "C", "C", "C", "C", "C", "C", "C", "C", "C", "C", "C", "C", "C", "C", "C", "C", "C", "C", "C", "C", "C", "C", "C", "C", "C", "C", "C", "C", "C", "C", "C", "C", "C", "C", "C", "C", "C", "C", "C", "C", "C", "C", "C", "C", "C", "C", "C", "C", "C", "C", "C", "C", "C", "C", "C", "C", "C", "C", "C", "C", "C", "C", "C", "C", "C", "C", "C", "C", "C", "C", "C", "C", "C", "C", "C", "C", "C", "C", "C", "C", "C", "C", "C", "C", "C", "C", "C", "C", "C", "C", "C", "C", "H", "H", "H", "H", "H", "H", "H", "H", "Zr", "Zr", "Si", "Si", "Zr", "Zr", "Zr", "Zr", "Si", "Si", "Zr", "Zr", "Zr", "Zr", "Si", "Si", "Zr", "Zr", "Zr", "Zr", "Si", "Si", "Zr", "Zr", "Zr", "Zr", "Si", "Si", "Zr", "Zr"], "cartesian_positions_angstrom": [[-0.656, -0.992, -14.392], [-1.917, -6.027, -14.391], [-3.177, -0.207, -14.016], [-4.438, -5.242, -14.016], [-4.345, -7.958, -13.628], [-3.086, -2.924, -13.628], [-6.969, -8.548, -12.332], [-5.71, -3.512, -12.33], [-4.41, -1.184, -11.895], [-5.675, -6.219, -11.892], [-3.154, -5.44, -11.598], [-1.883, -0.406, -11.599], [-3.776, -2.538, -8.939], [-3.754, -10.07, -8.941], [-3.774, -7.574, -8.942], [-6.287, -5.016, -8.945], [-6.292, -7.574, -8.949], [-6.307, -10.058, -8.935], [-1.255, -2.54, -8.952], [-3.795, -5.028, -8.934], [-3.779, -2.968, -7.932], [-6.294, -8.004, -7.942], [-1.262, -4.581, -7.94], [-6.295, -9.618, -7.933], [-3.778, -8.003, -7.934], [-3.777, -9.621, -7.931], [-1.259, -2.969, -7.943], [-3.776, -4.582, -7.923], [-5.038, -9.981, -7.129], [-2.514, -7.649, -7.13], [-5.038, -7.646, -7.129], [-5.042, -4.943, -7.129], [-2.514, -2.611, -7.132], [-2.514, -4.944, -7.127], [-2.516, -9.98, -7.129], [-5.042, -2.609, -7.13], [-2.52, -1.262, -6.313], [-5.035, -6.296, -6.314], [-5.037, -1.258, -6.312], [-2.52, -6.298, -6.316], [-5.036, -8.813, -6.143], [-2.518, -8.813, -6.141], [-2.522, -3.776, -6.141], [-5.033, -3.774, -6.141], [-1.26, -1.261, -5.385], [-3.779, -1.259, -5.383], [-6.295, -6.292, -5.388], [-3.776, -6.297, -5.384], [-3.778, -8.812, -5.291], [-1.261, -3.777, -5.297], [-3.777, -3.778, -5.289], [-6.294, -8.81, -5.296], [-6.294, -7.544, -4.45], [-3.776, -7.547, -4.448], [-1.259, -0.009, -4.45], [-3.777, -5.046, -4.449], [-6.294, -5.042, -4.449], [-3.776, -2.51, -4.449], [-3.777, -0.004, -4.451], [-1.26, -2.512, -4.45], [-5.036, -10.071, -3.561], [-5.036, -7.553, -3.561], [-5.036, -5.036, -3.561], [-2.518, -10.071, -3.561], [-2.518, -7.553, -3.561], [-2.518, -5.036, -3.561], [-2.518, -2.518, -3.561], [-5.036, -2.518, -3.561], [-5.036, -8.812, -2.67], [-5.036, -6.294, -2.67], [-5.036, -3.777, -2.67], [-2.518, -8.812, -2.67], [-2.518, -6.294, -2.67], [-2.518, -3.777, -2.67], [-2.518, -1.259, -2.67], [-5.036, -1.259, -2.67], [-1.259, -1.259, -1.78], [-3.777, -8.812, -1.78], [-3.777, -6.294, -1.78], [-3.777, -1.259, -1.78], [-6.294, -8.812, -1.78], [-6.294, -6.294, -1.78], [-1.259, -3.777, -1.78], [-3.777, -3.777, -1.78], [-3.777, -10.071, -0.89], [-3.777, -7.553, -0.89], [-3.777, -5.036, -0.89], [-3.777, 0.0, -0.89], [-6.294, -7.553, -0.89], [-6.294, -5.036, -0.89], [-1.259, -2.518, -0.89], [-3.777, -2.518, -0.89], [-5.036, -2.518, 0.0], [-2.518, -10.071, 0.0], [-2.518, -7.553, 0.0], [-2.518, -2.518, 0.0], [-5.036, -10.071, 0.0], [-5.036, -7.553, 0.0], [-5.036, -5.036, 0.0], [-2.518, -5.036, 0.0], [-5.036, -1.259, 0.89], [-2.518, -8.812, 0.89], [-2.518, -6.294, 0.89], [-2.518, -1.259, 0.89], [-5.036, -8.812, 0.89], [-5.036, -6.294, 0.89], [-5.036, -3.777, 0.89], [-2.518, -3.777, 0.89], [-3.777, -3.777, 1.78], [-3.777, -1.259, 1.78], [-6.294, -8.812, 1.78], [-1.259, -3.777, 1.78], [-1.259, -1.259, 1.78], [-3.777, -8.812, 1.78], [-3.777, -6.294, 1.78], [-6.294, -6.294, 1.78], [-3.777, -2.518, 2.67], [-6.294, -10.071, 2.67], [-6.294, -7.553, 2.67], [-1.259, -2.518, 2.67], [-3.777, -10.071, 2.67], [-3.777, -7.553, 2.67], [-3.777, -5.036, 2.67], [-1.259, -5.036, 2.67], [-2.518, -5.036, 3.561], [-2.518, -2.518, 3.561], [-5.036, -10.071, 3.561], [-5.036, -5.036, 3.561], [-5.036, -2.518, 3.561], [-2.518, -10.071, 3.561], [-2.518, -7.553, 3.561], [-5.036, -7.553, 3.561], [-2.518, -3.791, 4.447], [-2.518, -1.248, 4.446], [-5.038, -8.826, 4.448], [-5.037, -3.789, 4.45], [-5.038, -6.279, 4.449], [-2.52, -6.282, 4.448], [-2.518, -8.822, 4.448], [-5.035, -1.247, 4.449], [-6.297, -8.826, 5.337], [-1.26, -3.791, 5.336], [-3.776, -3.786, 5.337], [-6.297, -6.28, 5.339], [-1.26, -1.249, 5.334], [-3.775, -1.246, 5.335], [-3.778, -8.829, 5.335], [-3.778, -6.28, 5.338], [-6.292, -7.554, 6.175], [-3.777, -2.516, 6.177], [-1.262, -2.52, 6.178], [-3.78, -7.555, 6.173], [-1.262, -0.006, 6.276], [-6.299, -10.071, 6.276], [-3.776, -5.034, 6.276], [-6.299, -5.032, 6.281], [-5.036, -7.555, 7.025], [-2.52, -7.554, 7.021], [-2.523, -2.514, 7.03], [-5.035, -2.518, 7.032], [-0.004, 0.001, 7.202], [-5.035, -5.032, 7.206], [-5.04, -10.075, 7.202], [-2.521, -5.034, 7.208], [-2.521, -6.389, 8.013], [-2.52, -8.72, 8.016], [-2.522, -1.352, 8.018], [-5.038, -6.389, 8.015], [-5.035, -8.72, 8.014], [-5.041, -3.682, 8.026], [-2.524, -3.68, 8.018], [-5.039, -1.348, 8.018], [-3.778, -6.749, 8.821], [-3.779, -8.359, 8.819], [-1.267, -3.321, 8.827], [-6.298, -6.741, 8.821], [-3.778, -1.705, 8.826], [-1.265, -1.702, 8.827], [-6.295, -8.358, 8.819], [-3.78, -3.32, 8.828], [-3.781, -6.311, 9.824], [-1.272, -1.249, 9.827], [-6.287, -6.283, 9.817], [-1.276, -3.789, 9.826], [-3.778, -8.795, 9.827], [-3.775, -1.273, 9.831], [-6.288, -8.821, 9.82], [-3.781, -3.761, 9.833], [-5.651, -2.871, 12.565], [-6.91, -7.905, 12.562], [-4.326, -0.521, 12.765], [-5.582, -5.557, 12.773], [-4.341, -9.884, 13.276], [-3.08, -4.848, 13.278], [-3.049, -2.294, 14.543], [-4.304, -7.331, 14.545], [-0.537, -1.518, 14.98], [-1.792, -6.553, 14.979], [-6.738, -9.263, 15.307], [-5.478, -4.228, 15.311], [-4.372, -9.879, 16.709], [-3.112, -4.844, 16.71], [-1.761, -2.524, 17.063], [-3.019, -7.561, 17.064], [-4.286, -1.739, 17.473], [-5.543, -6.775, 17.473], [-6.784, -9.301, 18.826], [-5.525, -4.266, 18.826], [-3.015, -3.478, 19.221], [-4.273, -8.513, 19.221], [-1.664, -1.16, 19.571], [-2.923, -6.196, 19.571], [-4.33, -1.762, 20.965], [-5.588, -6.798, 20.965], [-4.236, -4.478, 21.324], [-5.495, -9.514, 21.324], [-1.725, -3.694, 21.728], [-2.984, -8.729, 21.728]]}, "structure_relaxed_in_r2scan": {"lattice_angstrom": [[-5.035, 0.0, 0.0], [-2.518, -10.071, 0.0], [-1.1, -0.232, 37.458]], "species": ["Zr", "Zr", "Si", "Si", "Zr", "Zr", "Zr", "Zr", "Si", "Si", "Zr", "Zr", "H", "H", "H", "H", "H", "H", "H", "H", "C", "C", "C", "C", "C", "C", "C", "C", "C", "C", "C", "C", "C", "C", "C", "C", "C", "C", "C", "C", "C", "C", "C", "C", "C", "C", "C", "C", "C", "C", "C", "C", "C", "C", "C", "C", "C", "C", "C", "C", "C", "C", "C", "C", "C", "C", "C", "C", "C", "C", "C", "C", "C", "C", "C", "C", "C", "C", "C", "C", "C", "C", "C", "C", "C", "C", "C", "C", "C", "C", "C", "C", "C", "C", "C", "C", "C", "C", "C", "C", "C", "C", "C", "C", "C", "C", "C", "C", "C", "C", "C", "C", "C", "C", "C", "C", "C", "C", "C", "C", "C", "C", "C", "C", "C", "C", "C", "C", "C", "C", "C", "C", "C", "C", "C", "C", "C", "C", "C", "C", "C", "C", "C", "C", "C", "C", "C", "C", "C", "C", "C", "C", "C", "C", "C", "C", "C", "C", "C", "C", "C", "C", "C", "C", "C", "C", "C", "C", "C", "C", "C", "C", "C", "C", "C", "C", "C", "C", "C", "C", "H", "H", "H", "H", "H", "H", "H", "H", "Zr", "Zr", "Si", "Si", "Zr", "Zr", "Zr", "Zr", "Si", "Si", "Zr", "Zr", "Zr", "Zr", "Si", "Si", "Zr", "Zr", "Zr", "Zr", "Si", "Si", "Zr", "Zr", "Zr", "Zr", "Si", "Si", "Zr", "Zr"], "cartesian_positions_angstrom": [[-0.665, -0.971, -14.409], [-1.924, -6.007, -14.41], [-3.184, -0.206, -14.041], [-4.443, -5.241, -14.041], [-4.356, -7.955, -13.643], [-3.096, -2.92, -13.642], [-6.966, -8.543, -12.369], [-5.706, -3.507, -12.368], [-4.417, -1.179, -11.894], [-5.678, -6.215, -11.893], [-3.152, -5.394, -11.615], [-1.89, -0.358, -11.616], [-3.786, -2.535, -8.95], [-3.76, -10.069, -8.953], [-3.78, -7.58, -8.958], [-6.284, -5.021, -8.948], [-6.301, -7.567, -8.95], [-6.311, -10.061, -8.951], [-1.254, -2.536, -8.95], [-3.788, -5.031, -8.945], [-3.778, -2.963, -7.944], [-6.298, -8.003, -7.945], [-1.261, -4.588, -7.942], [-6.296, -9.626, -7.945], [-3.779, -8.0, -7.947], [-3.777, -9.622, -7.944], [-1.259, -2.966, -7.941], [-3.778, -4.586, -7.935], [-5.037, -9.98, -7.137], [-2.521, -7.647, -7.132], [-5.036, -7.648, -7.134], [-5.039, -4.945, -7.127], [-2.518, -2.606, -7.13], [-2.518, -4.945, -7.128], [-2.518, -9.983, -7.134], [-5.035, -2.607, -7.131], [-2.52, -1.255, -6.322], [-5.038, -6.3, -6.324], [-5.036, -1.259, -6.32], [-2.52, -6.297, -6.322], [-5.038, -8.815, -6.146], [-2.519, -8.815, -6.143], [-2.519, -3.774, -6.141], [-5.038, -3.774, -6.141], [-1.26, -1.26, -5.392], [-3.778, -1.264, -5.39], [-6.295, -6.293, -5.392], [-3.779, -6.295, -5.392], [-3.78, -8.813, -5.293], [-1.262, -3.777, -5.29], [-3.778, -3.779, -5.292], [-6.295, -8.814, -5.292], [-6.294, -7.544, -4.452], [-3.777, -7.546, -4.453], [-1.259, -0.01, -4.453], [-3.777, -5.047, -4.45], [-6.294, -5.044, -4.451], [-3.778, -2.513, -4.45], [-3.777, -0.011, -4.452], [-1.258, -2.508, -4.452], [-5.036, -10.071, -3.561], [-5.036, -7.553, -3.561], [-5.036, -5.036, -3.561], [-2.518, -10.071, -3.561], [-2.518, -7.553, -3.561], [-2.518, -5.036, -3.561], [-2.518, -2.518, -3.561], [-5.036, -2.518, -3.561], [-5.036, -8.812, -2.67], [-5.036, -6.294, -2.67], [-5.036, -3.777, -2.67], [-2.518, -8.812, -2.67], [-2.518, -6.294, -2.67], [-2.518, -3.777, -2.67], [-2.518, -1.259, -2.67], [-5.036, -1.259, -2.67], [-1.259, -1.259, -1.78], [-3.777, -8.812, -1.78], [-3.777, -6.294, -1.78], [-3.777, -1.259, -1.78], [-6.294, -8.812, -1.78], [-6.294, -6.294, -1.78], [-1.259, -3.777, -1.78], [-3.777, -3.777, -1.78], [-3.777, -10.071, -0.89], [-3.777, -7.553, -0.89], [-3.777, -5.036, -0.89], [-3.777, 0.0, -0.89], [-6.294, -7.553, -0.89], [-6.294, -5.036, -0.89], [-1.259, -2.518, -0.89], [-3.777, -2.518, -0.89], [-5.036, -2.518, 0.0], [-2.518, -10.071, 0.0], [-2.518, -7.553, 0.0], [-2.518, -2.518, 0.0], [-5.036, -10.071, 0.0], [-5.036, -7.553, 0.0], [-5.036, -5.036, 0.0], [-2.518, -5.036, 0.0], [-5.036, -1.259, 0.89], [-2.518, -8.812, 0.89], [-2.518, -6.294, 0.89], [-2.518, -1.259, 0.89], [-5.036, -8.812, 0.89], [-5.036, -6.294, 0.89], [-5.036, -3.777, 0.89], [-2.518, -3.777, 0.89], [-3.777, -3.777, 1.78], [-3.777, -1.259, 1.78], [-6.294, -8.812, 1.78], [-1.259, -3.777, 1.78], [-1.259, -1.259, 1.78], [-3.777, -8.812, 1.78], [-3.777, -6.294, 1.78], [-6.294, -6.294, 1.78], [-3.777, -2.518, 2.67], [-6.294, -10.071, 2.67], [-6.294, -7.553, 2.67], [-1.259, -2.518, 2.67], [-3.777, -10.071, 2.67], [-3.777, -7.553, 2.67], [-3.777, -5.036, 2.67], [-1.259, -5.036, 2.67], [-2.518, -5.036, 3.561], [-2.518, -2.518, 3.561], [-5.036, -10.071, 3.561], [-5.036, -5.036, 3.561], [-5.036, -2.518, 3.561], [-2.518, -10.071, 3.561], [-2.518, -7.553, 3.561], [-5.036, -7.553, 3.561], [-2.519, -3.792, 4.454], [-2.521, -1.244, 4.454], [-5.037, -8.825, 4.453], [-5.037, -3.792, 4.453], [-5.036, -6.28, 4.454], [-2.518, -6.279, 4.455], [-2.52, -8.828, 4.453], [-5.038, -1.244, 4.455], [-6.296, -8.832, 5.342], [-1.26, -3.789, 5.344], [-3.779, -3.791, 5.343], [-6.294, -6.277, 5.342], [-1.262, -1.243, 5.344], [-3.78, -1.246, 5.344], [-3.779, -8.826, 5.34], [-3.779, -6.279, 5.342], [-6.291, -7.554, 6.171], [-3.775, -2.519, 6.18], [-1.261, -2.516, 6.178], [-3.776, -7.554, 6.176], [-1.263, 0.003, 6.286], [-6.299, -10.076, 6.289], [-3.781, -5.034, 6.285], [-6.296, -5.034, 6.287], [-5.035, -7.554, 7.031], [-2.514, -7.556, 7.028], [-2.517, -2.515, 7.035], [-5.037, -2.518, 7.035], [-0.004, -0.007, 7.216], [-5.036, -5.036, 7.216], [-5.04, -10.08, 7.215], [-2.521, -5.033, 7.215], [-2.524, -6.389, 8.017], [-2.519, -8.724, 8.018], [-2.513, -1.354, 8.03], [-5.041, -6.386, 8.019], [-5.045, -8.728, 8.017], [-5.03, -3.685, 8.025], [-2.519, -3.682, 8.024], [-5.033, -1.352, 8.027], [-3.784, -6.748, 8.829], [-3.784, -8.37, 8.82], [-1.256, -3.331, 8.835], [-6.3, -6.738, 8.832], [-3.775, -1.705, 8.84], [-1.252, -1.706, 8.844], [-6.3, -8.362, 8.831], [-3.774, -3.328, 8.842], [-3.794, -6.318, 9.836], [-1.25, -1.255, 9.844], [-6.298, -6.295, 9.833], [-1.26, -3.782, 9.84], [-3.794, -8.811, 9.825], [-3.775, -1.264, 9.841], [-6.29, -8.82, 9.832], [-3.773, -3.767, 9.848], [-5.656, -2.859, 12.562], [-6.909, -7.895, 12.566], [-4.294, -0.522, 12.785], [-5.551, -5.556, 12.784], [-4.315, -9.877, 13.3], [-3.055, -4.842, 13.299], [-3.012, -2.276, 14.543], [-4.27, -7.312, 14.543], [-0.499, -1.496, 14.986], [-1.758, -6.531, 14.988], [-6.717, -9.234, 15.32], [-5.459, -4.198, 15.32], [-4.359, -9.874, 16.702], [-3.101, -4.838, 16.702], [-1.755, -2.508, 17.065], [-3.014, -7.543, 17.066], [-4.281, -1.728, 17.476], [-5.54, -6.764, 17.477], [-6.787, -9.296, 18.805], [-5.528, -4.26, 18.805], [-3.014, -3.487, 19.2], [-4.273, -8.523, 19.2], [-1.674, -1.16, 19.57], [-2.933, -6.196, 19.57], [-4.349, -1.77, 20.926], [-5.608, -6.805, 20.926], [-4.269, -4.486, 21.308], [-5.527, -9.522, 21.308], [-1.752, -3.711, 21.711], [-3.01, -8.746, 21.71]]}}], "run_times": ["structure search with the learned potential PET-MAD, 2 runs (212 to 218 atoms): 1,445 to 1,591 s each on 16 vCPUs (AMD EPYC, Intel Xeon).", "r²SCAN relaxation in our DFT code, 2 runs (212 to 218 atoms): 288 to 391 s each on 16 vCPUs (AMD EPYC).", "r²SCAN single point in our DFT code, 2 runs (212 to 218 atoms): 524 to 1,120 s each on 16 vCPUs (AMD EPYC, Intel Xeon)."]}